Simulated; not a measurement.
{"subject": "A step of wet etching: the Ge–Ge bond of GeH(OH)₂–GeH₃, attacked in water by H₃O⁺ (hydrolysis), with 3 further water molecules", "context": "The cluster is a free molecule that stands for one site of germanium, with no lattice to hold it. The etchant is met in acid baths. Clusters and etchants are crossed systematically, so this needn't be a workable etch, and one step's rate isn't a film's etch rate.", "cluster_smiles": "[OH][GeH:1]([OH])[GeH3:2]", "etchant_smiles": "[OH3+:3]", "numbered_atoms": "1 is the centre, 2 leaves it, and 3 or an atom like it attacks. Protons on N, O, S and halogens are free to move, so the names are of the starting forms.", "total_charge": 1, "method": {"search": "A learned potential (OrbMol-v2), with a correction for the solvent that we fitted to DFT, searched at random for the complexes, intermediates and saddles, with protons passing directly or by way of the other molecules. It kept only paths on which the named etchant breaks the named bond, though a water may bind the centre too, and which leave the cluster's other bonds whole. So an attack by another of the molecules, on another bond or on a capping group may be faster. Most of that search ran on a quicker network that we taught to copy the potential, which then refined the lowest. All structures are closed shells, so no path by way of radicals, or of the solid's own electrons and holes, was searched.", "structures_and_vibrations": "B3LYP-D4 in PySCF, in a C-PCM continuum of water with SMD's radii (but at least 2 Å for metals), then converged the lowest candidates, followed each saddle downhill to both its ends by relaxations in short steps, and gave the vibrations, by differences of its forces. Its basis is def2-SVP on H to F, and def2-TZVP on heavier atoms without the main groups' f functions, with diffuse functions on N, chalcogens and halogens. Every structure, vibration and energy here is from DFT or beyond. ", "energies": "Final energies are single points by PySCF, in the def2-TZVPD basis with density fitting, in SMD's continuum of water at 25 °C, with SMD18's radii for Br and I and at least 2 Å for each metal. Elements past Kr have def2's scalar-relativistic core potentials, and there is no other relativity, no spin–orbit coupling and no counterpoise correction. The second continuum is C-PCM, with 1.2 times the van der Waals radii (1.32 Å for H, and at least 2.4 Å for metals) and no surface tensions. The values in a vacuum are on the same structures. There most ions with two or more negative charges don't bind their last electrons, which only the basis holds in. CCSD(T) is a composite estimate of its basis limit in a vacuum, with ωB97M-V's solvation energy added: Hartree–Fock in quadruple zeta, MP2's correlation extrapolated from triple and quadruple zeta (both by PySCF), and Psi4's DLPNO-CCSD(T) less its local MP2 in triple zeta, with its normal cut-offs, but for a tight one on pairs and looser ones on triples. The bases are jun-cc-pV(n+d)Z for H, B to F and Al to Cl, cc-pwCVnZ for the d block, and aug-cc-pwCVnZ less its highest diffuse shell for the heavier p block, with core potentials from Cu on. The d block's outer cores and the heavier p block's d shells are correlated, and other cores are frozen. On 14 small reactions of ours, the local approximation was 0.014 eV (0.6% of their mean size) from canonical CCSD(T) on average, and at most 0.04 eV (3%), and bound every complex a little too weakly.", "charges_and_bond_orders": "Charges, Wiberg's bond orders (both in intrinsic atomic orbitals) and frontier levels are ωB97M-V's in SMD. Atoms are numbered by their lines in that point's own structure, and angles are in degrees.", "free_energies": "A free energy adds to each method's energy the zero-point and thermal terms of a rigid rotor and harmonic oscillator, with Grimme's free-rotor entropy for soft modes, at 1 mol/L. Each state is the lowest arrangement that was found for it, with no symmetry number or entropy of conformers, so values are for one bond. Changes of conformer and of hydrogen bonds, the moves of protons away from an intermediate's centre or within the reactants' and products' complexes, and a metal's uptake of water are all taken to be fast.", "barriers_and_rates": "The barrier is the largest rise in free energy along the path, from the separate reactants, their complex, or any intermediate that is reached before that rise's top. B3LYP-D4, with estimated thermal terms, judges which minima off the path are so reached. But where such a minimum seemed deep enough to raise the barrier, and its way in lay within about 30 kJ/mol of that top, ωB97M-V at 25 °C settles it for all methods. Every method's barrier is along the path that is lowest by ωB97M-V, which needn't be its own lowest. Rates are Eyring's, with no tunnelling or recrossing. The continuum is that of pure water at 25 °C at every temperature, which is a rough stand-in for a hot or concentrated bath, and its own entropy is counted in the energy. Bringing molecules together costs a gas's entropy here, so a barrier from the separate reactants probably grows too fast with temperature, by roughly 15 kJ/mol in 100 K, and these rates give no reliable activation energy."}, "known_errors": "These calculations missed their check against measurements, in every method. On 31 measured rates of molecules in water, ωB97M-V's barriers are 13 kJ/mol (17%) off on average, which is over a hundredfold in rate. It orders 49 of 53 clearly different pairs of molecules' rates rightly, but its differences are about as far off as the measured ones are large. Against 19 etch rates of Si, Ge and their compounds, each taken as one site's barrier, it's 27 kJ/mol (30%) off, and orders only 16 of 21 clear pairs rightly, so it doesn't predict selectivities. Its 22 activation energies are 30 kJ/mol (51%) too low on average. No molecule tested an oxidation, fluoride's attack on Si, or any bond of Si or Ge but Si–O, and nothing tested HfO₂, ZrO₂, a low-k film or any III–V compound but AlN. For bonds of Ge, ωB97M-V rightly makes SiGe slower than Si in TMAH, but with a barrier 40 kJ/mol (46%) too high. That of Ge in H₂O₂ is 57 (83%) too high, which wrongly makes it slower than Si there, though it really etches far faster. H₃O⁺ has to stay beside the bond, and one of its own few waters attacks, so its barrier is probably higher than in a bath. Water's own path also runs in such a bath, so a barrier above water's doesn't mean that this etchant slows the step. In our own tests, three new searches in place of the one, with an earlier and less thorough way of following them up, moved 102 barriers by 4 kJ/mol (6%) on average, 13 of them by over 10, and by at most 26. Converging and vibrating the structures again in a triple-zeta basis on every atom moved 21 smaller cases' barriers by 1.2 kJ/mol (1.4%) on average, and by at most 4. The forces leave out the grid's response. Adding it, on a finer grid, moved 34 structures' free energies by 0.3 kJ/mol on average (0.4% of a typical barrier), and by at most 3.", "separate_reactants": {"about": "The zero of every level is the cluster alone at 1 mol/L, and the etchant together with its waters at 1 mol/L, each in the continuum.", "cluster": {"centre": "Ge2", "centre's_charge": 1.05, "centre's_neighbours": [{"atoms": "Ge2–Ge4", "group": "GeH₃, which leaves", "length_ang": 2.439, "bond_order": 0.94, "charge": 0.25}, {"atoms": "Ge2–O1", "group": "OH", "length_ang": 1.823, "bond_order": 0.74, "charge": -0.89, "hydrogen_bonds_accepted": 0, "angle_from_the_leaving_atom": 111}, {"atoms": "Ge2–O3", "group": "OH", "length_ang": 1.823, "bond_order": 0.74, "charge": -0.89, "hydrogen_bonds_accepted": 0, "angle_from_the_leaving_atom": 111}, {"atoms": "Ge2–H6", "group": "H", "length_ang": 1.534, "bond_order": 0.93, "charge": -0.1, "angle_from_the_leaving_atom": 121}], "highest_filled_eV": -9.793, "lowest_empty_eV": 1.009}, "etchant_with_its_waters": {"molecules": "H₃O⁺ + 3 H₂O", "highest_filled_eV": -12.24, "imaginary_modes_counted_as_real_per_cm": ["30i"]}}, "mechanism": "direct: no adduct of the new group was found to lie on the path", "lowest_path_found": [{"point": "the reactants' complex", "molecules": "Ge₂H₆O₂ + H₃O⁺ + 3 H₂O", "free_energy_at_25_C_kJ_per_mol": {"ωB97M-V": 26.2, "PBE0-D3(BJ)": 20.2, "r²SCAN-D4": 21.5, "LC-ωPBE-D3(BJ)": 26.9, "ωB97M-V in C-PCM": 33.6}, "energy_without_thermal_terms_by_ωB97M-V_kJ_per_mol": -46.7, "centre": "Ge2", "centre's_charge": 1.03, "centre's_neighbours": [{"atoms": "Ge2–Ge4", "group": "GeH₃, which leaves", "length_ang": 2.431, "bond_order": 0.96, "charge": 0.3}, {"atoms": "Ge2–O1", "group": "OH", "length_ang": 1.853, "bond_order": 0.68, "charge": -0.8, "hydrogen_bonds_accepted": 2, "angle_from_the_leaving_atom": 106}, {"atoms": "Ge2–O3", "group": "OH", "length_ang": 1.826, "bond_order": 0.74, "charge": -0.84, "hydrogen_bonds_accepted": 1, "angle_from_the_leaving_atom": 106}, {"atoms": "Ge2–H10", "group": "H", "length_ang": 1.536, "bond_order": 0.92, "charge": -0.08, "angle_from_the_leaving_atom": 125}]}, {"point": "saddle 1", "what": "Between the two ends of its descents, Ge2–O7 forms, Ge2–Ge4 breaks and H20 moves from O7 to O8.", "unstable_mode_per_cm": "95i", "that_mode_mostly_changes": ["Ge2–Ge4"], "free_energy_at_25_C_kJ_per_mol": {"ωB97M-V": 193.4, "PBE0-D3(BJ)": 187.5, "r²SCAN-D4": 181.2, "LC-ωPBE-D3(BJ)": 209.5, "ωB97M-V in C-PCM": 214.3}, "energy_without_thermal_terms_by_ωB97M-V_kJ_per_mol": 125.2, "centre": "Ge2", "centre's_charge": 1.46, "centre's_neighbours": [{"atoms": "Ge2–Ge4", "group": "GeH₃, which leaves", "length_ang": 3.399, "bond_order": 0.14, "charge": -0.38}, {"atoms": "Ge2–O1", "group": "OH", "length_ang": 1.821, "bond_order": 0.68, "charge": -0.8, "hydrogen_bonds_accepted": 1, "angle_from_the_leaving_atom": 74}, {"atoms": "Ge2–O3", "group": "OH", "length_ang": 1.795, "bond_order": 0.75, "charge": -0.82, "hydrogen_bonds_accepted": 1, "angle_from_the_leaving_atom": 77}, {"atoms": "Ge2–O7", "group": "OH", "length_ang": 1.818, "bond_order": 0.69, "charge": -0.79, "hydrogen_bonds_accepted": 1, "angle_from_the_leaving_atom": 169}, {"atoms": "Ge2–H10", "group": "H", "length_ang": 1.517, "bond_order": 0.89, "charge": -0.06, "angle_from_the_leaving_atom": 81}], "other_changing_bonds": [{"atoms": "O7–H20", "length_ang": 1.446, "bond_order": 0.23}, {"atoms": "O8–H20", "length_ang": 1.055, "bond_order": 0.59}]}, {"point": "intermediate 1", "what": "an intermediate with the bond broken and a new group on the centre", "molecules": "GeH₄O₃ + GeH₃⁻ + 2 H₃O⁺ + H₂O", "free_energy_at_25_C_kJ_per_mol": {"ωB97M-V": 176.8, "PBE0-D3(BJ)": 168.9, "r²SCAN-D4": 163.0, "LC-ωPBE-D3(BJ)": 190.2, "ωB97M-V in C-PCM": 193.5}, "energy_without_thermal_terms_by_ωB97M-V_kJ_per_mol": 118.7, "centre": "Ge2", "centre's_charge": 1.53, "centre's_neighbours": [{"atoms": "Ge2–Ge4", "group": "GeH₃, which leaves", "length_ang": 4.283, "bond_order": 0, "charge": -0.32}, {"atoms": "Ge2–O1", "group": "OH", "length_ang": 1.781, "bond_order": 0.79, "charge": -0.87, "hydrogen_bonds_accepted": 0, "angle_from_the_leaving_atom": 78}, {"atoms": "Ge2–O3", "group": "OH", "length_ang": 1.797, "bond_order": 0.73, "charge": -0.8, "hydrogen_bonds_accepted": 1, "angle_from_the_leaving_atom": 45}, {"atoms": "Ge2–O7", "group": "OH", "length_ang": 1.805, "bond_order": 0.7, "charge": -0.81, "hydrogen_bonds_accepted": 1, "angle_from_the_leaving_atom": 80}, {"atoms": "Ge2–H10", "group": "H", "length_ang": 1.52, "bond_order": 0.89, "charge": -0.08, "angle_from_the_leaving_atom": 155}]}, {"point": "saddle 2", "what": "Between the two ends of its descents, H9 moves from O1 to Ge4 and H15 moves from O5 to O1.", "unstable_mode_per_cm": "577i", "that_mode_mostly_changes": ["O1–H15", "O5–H15"], "free_energy_at_25_C_kJ_per_mol": {"ωB97M-V": 175.7, "PBE0-D3(BJ)": 165.7, "r²SCAN-D4": 157.9, "LC-ωPBE-D3(BJ)": 186.3, "ωB97M-V in C-PCM": 193.2}, "energy_without_thermal_terms_by_ωB97M-V_kJ_per_mol": 123.5, "note": "By ωB97M-V, with the thermal terms, it lies under a neighbouring minimum, and so is no barrier from that side.", "centre": "Ge2", "centre's_charge": 1.53, "centre's_neighbours": [{"atoms": "Ge2–Ge4", "group": "GeH₃, which leaves", "length_ang": 4.252, "bond_order": 0, "charge": -0.3}, {"atoms": "Ge2–O1", "group": "OH", "length_ang": 1.81, "bond_order": 0.69, "charge": -0.76, "hydrogen_bonds_accepted": 1, "angle_from_the_leaving_atom": 43}, {"atoms": "Ge2–O3", "group": "OH", "length_ang": 1.776, "bond_order": 0.82, "charge": -0.86, "hydrogen_bonds_accepted": 0, "angle_from_the_leaving_atom": 70}, {"atoms": "Ge2–O7", "group": "OH", "length_ang": 1.812, "bond_order": 0.69, "charge": -0.81, "hydrogen_bonds_accepted": 1, "angle_from_the_leaving_atom": 93}, {"atoms": "Ge2–H10", "group": "H", "length_ang": 1.516, "bond_order": 0.91, "charge": -0.06, "angle_from_the_leaving_atom": 150}], "other_changing_bonds": [{"atoms": "O1–H9", "length_ang": 1.055, "bond_order": 0.62}, {"atoms": "O1–H15", "length_ang": 1.227, "bond_order": 0.4}, {"atoms": "Ge4–H9", "length_ang": 2.138, "bond_order": 0.26}, {"atoms": "O5–H15", "length_ang": 1.19, "bond_order": 0.43}]}, {"point": "the products' complex", "molecules": "GeH₄O₃ + GeH₄ + H₃O⁺ + 2 H₂O", "free_energy_at_25_C_kJ_per_mol": {"ωB97M-V": 24.2, "PBE0-D3(BJ)": 29.6, "r²SCAN-D4": 20.6, "LC-ωPBE-D3(BJ)": 26.7, "ωB97M-V in C-PCM": 38.9}, "energy_without_thermal_terms_by_ωB97M-V_kJ_per_mol": -37.4, "centre": "Ge2", "centre's_charge": 1.52, "centre's_neighbours": [{"atoms": "Ge2–Ge4", "group": "GeH₄, which leaves", "length_ang": 4.169, "bond_order": 0, "charge": 0.39}, {"atoms": "Ge2–O1", "group": "OH", "length_ang": 1.788, "bond_order": 0.77, "charge": -0.83, "hydrogen_bonds_accepted": 1}, {"atoms": "Ge2–O3", "group": "OH", "length_ang": 1.802, "bond_order": 0.73, "charge": -0.81, "hydrogen_bonds_accepted": 1}, {"atoms": "Ge2–O7", "group": "OH", "length_ang": 1.798, "bond_order": 0.74, "charge": -0.83, "hydrogen_bonds_accepted": 1}, {"atoms": "Ge2–H10", "group": "H", "length_ang": 1.521, "bond_order": 0.89, "charge": -0.07}]}], "barrier": {"at_25_C_kJ_per_mol": {"ωB97M-V": 193.4, "PBE0-D3(BJ)": 187.5, "r²SCAN-D4": 181.2, "LC-ωPBE-D3(BJ)": 209.5, "ωB97M-V in C-PCM": 214.3}, "range_over_the_methods_kJ_per_mol": 33.1, "that_range_as_percent_of_ωB97M-V's_barrier": 17, "by_ωB97M-V_it_runs": "from the separate reactants to saddle 1", "its_parts_by_ωB97M-V_kJ_per_mol": {"energy_in_a_vacuum": 227.4, "the_continuum": -102.2, "zero_point_energy": 7.4, "thermal_enthalpy": -7.9, "minus_T_times_entropy": 68.7}, "the_same_rise_by_the_structures'_B3LYP-D4_kJ_per_mol": 199.6}, "rates": [{"celsius": 25, "barrier_by_ωB97M-V_kJ_per_mol": 193.4, "log10_of_the_rate_per_second_with_1_mol_per_L_of_etchant": {"ωB97M-V": -21.1, "PBE0-D3(BJ)": -20.1, "r²SCAN-D4": -19.0, "LC-ωPBE-D3(BJ)": -23.9, "ωB97M-V in C-PCM": -24.7}, "log10_of_the_dilute_rate_constant_from_the_separate_reactants_by_ωB97M-V_L_per_mol_s": -21.1}, {"celsius": 80, "barrier_by_ωB97M-V_kJ_per_mol": 205.8, "log10_of_the_rate_per_second_with_1_mol_per_L_of_etchant": {"ωB97M-V": -17.6, "PBE0-D3(BJ)": -16.7, "r²SCAN-D4": -15.8, "LC-ωPBE-D3(BJ)": -19.9, "ωB97M-V in C-PCM": -20.7}}, {"celsius": 160, "barrier_by_ωB97M-V_kJ_per_mol": 223.9, "log10_of_the_rate_per_second_with_1_mol_per_L_of_etchant": {"ωB97M-V": -14.0, "PBE0-D3(BJ)": -13.3, "r²SCAN-D4": -12.6, "LC-ωPBE-D3(BJ)": -16.0, "ωB97M-V in C-PCM": -16.6}}], "another_path": {"mechanism": "associative: the centre takes a new group, and the bond breaks afterwards", "points": ["the reactants' complex", {"point": "saddle 3", "what": "Between the two ends of its descents, Ge2–O6 forms.", "unstable_mode_per_cm": "46i", "that_mode_mostly_changes": ["Ge2–O6"], "free_energy_at_25_C_kJ_per_mol": {"ωB97M-V": 32.0, "PBE0-D3(BJ)": 31.5, "r²SCAN-D4": 31.9, "LC-ωPBE-D3(BJ)": 34.3, "ωB97M-V in C-PCM": 30.0}, "energy_without_thermal_terms_by_ωB97M-V_kJ_per_mol": -25.3, "note": "By ωB97M-V, with the thermal terms, it lies under a neighbouring minimum, and so is no barrier from that side.", "centre": "Ge2", "centre's_charge": 1.03, "centre's_neighbours": [{"atoms": "Ge2–Ge4", "group": "GeH₃, which leaves", "length_ang": 2.44, "bond_order": 0.94, "charge": 0.3}, {"atoms": "Ge2–O1", "group": "OH", "length_ang": 1.818, "bond_order": 0.73, "charge": -0.85, "hydrogen_bonds_accepted": 1, "angle_from_the_leaving_atom": 113}, {"atoms": "Ge2–O3", "group": "OH₂", "length_ang": 1.892, "bond_order": 0.6, "charge": -0.69, "hydrogen_bonds_accepted": 0, "angle_from_the_leaving_atom": 105}, {"atoms": "Ge2–O6", "group": "OH₂", "length_ang": 3.098, "bond_order": 0.04, "charge": -0.77, "hydrogen_bonds_accepted": 1, "angle_from_the_leaving_atom": 82}, {"atoms": "Ge2–H10", "group": "H", "length_ang": 1.534, "bond_order": 0.92, "charge": -0.07, "angle_from_the_leaving_atom": 125}], "other_imaginary_modes_counted_as_real_per_cm": ["21i"]}, {"point": "intermediate 2", "what": "an adduct", "molecules": "Ge₂H₉O₃⁺ + 3 H₂O", "free_energy_at_25_C_kJ_per_mol": {"ωB97M-V": 32.0, "PBE0-D3(BJ)": 35.8, "r²SCAN-D4": 33.2, "LC-ωPBE-D3(BJ)": 40.4, "ωB97M-V in C-PCM": 29.2}, "energy_without_thermal_terms_by_ωB97M-V_kJ_per_mol": -41.2, "centre": "Ge2", "centre's_charge": 0.99, "centre's_neighbours": [{"atoms": "Ge2–Ge4", "group": "GeH₃, which leaves", "length_ang": 2.433, "bond_order": 0.94, "charge": 0.32}, {"atoms": "Ge2–O1", "group": "OH₂", "length_ang": 2.153, "bond_order": 0.34, "charge": -0.7, "hydrogen_bonds_accepted": 0, "angle_from_the_leaving_atom": 94}, {"atoms": "Ge2–O3", "group": "OH", "length_ang": 1.829, "bond_order": 0.72, "charge": -0.83, "hydrogen_bonds_accepted": 1, "angle_from_the_leaving_atom": 117}, {"atoms": "Ge2–O7", "group": "OH₂", "length_ang": 2.102, "bond_order": 0.37, "charge": -0.69, "hydrogen_bonds_accepted": 0, "angle_from_the_leaving_atom": 96}, {"atoms": "Ge2–H10", "group": "H", "length_ang": 1.527, "bond_order": 0.91, "charge": -0.08, "angle_from_the_leaving_atom": 130}]}, {"point": "saddle 4", "what": "Between the two ends of its descents, Ge2–Ge4 breaks, H16 moves from O1 to O5 and H20 moves from O7 to O8.", "unstable_mode_per_cm": "93i", "that_mode_mostly_changes": ["Ge2–Ge4"], "free_energy_at_25_C_kJ_per_mol": {"ωB97M-V": 194.0, "PBE0-D3(BJ)": 187.6, "r²SCAN-D4": 181.5, "LC-ωPBE-D3(BJ)": 210.0, "ωB97M-V in C-PCM": 212.4}, "energy_without_thermal_terms_by_ωB97M-V_kJ_per_mol": 124.6, "centre": "Ge2", "centre's_charge": 1.45, "centre's_neighbours": [{"atoms": "Ge2–Ge4", "group": "GeH₃, which leaves", "length_ang": 3.346, "bond_order": 0.17, "charge": -0.37}, {"atoms": "Ge2–O1", "group": "OH", "length_ang": 1.811, "bond_order": 0.7, "charge": -0.79, "hydrogen_bonds_accepted": 1, "angle_from_the_leaving_atom": 76}, {"atoms": "Ge2–O3", "group": "OH", "length_ang": 1.808, "bond_order": 0.73, "charge": -0.83, "hydrogen_bonds_accepted": 1, "angle_from_the_leaving_atom": 170}, {"atoms": "Ge2–O7", "group": "OH", "length_ang": 1.82, "bond_order": 0.69, "charge": -0.79, "hydrogen_bonds_accepted": 1, "angle_from_the_leaving_atom": 76}, {"atoms": "Ge2–H10", "group": "H", "length_ang": 1.518, "bond_order": 0.89, "charge": -0.06, "angle_from_the_leaving_atom": 80}], "other_changing_bonds": [{"atoms": "O1–H16", "length_ang": 1.466, "bond_order": 0.22}, {"atoms": "O5–H16", "length_ang": 1.05, "bond_order": 0.6}, {"atoms": "O7–H20", "length_ang": 1.462, "bond_order": 0.22}, {"atoms": "O8–H20", "length_ang": 1.051, "bond_order": 0.6}]}, "intermediate 1", "saddle 2", "the products' complex"], "barrier_at_25_C_kJ_per_mol": {"ωB97M-V": 194.0, "PBE0-D3(BJ)": 187.6, "r²SCAN-D4": 181.5, "LC-ωPBE-D3(BJ)": 210.0, "ωB97M-V in C-PCM": 212.4}}, "net_reaction": {"about": "That bond's reaction with the neutral reagent, between separate molecules in the continuum with no explicit water, each at 1 mol/L but for water, which is pure. Against eight measured equilibria, ωB97M-V's net reactions are 28 kJ/mol (109%) too favourable for the four in which HF replaces a borate's OH, and 6 (47%) off on average for the rest.", "smiles": "O + [OH][GeH]([OH])[GeH3] >> [GeH4] + [OH][GeH]([OH])[OH]", "free_energy_at_25_C_kJ_per_mol": {"ωB97M-V": -21.0, "PBE0-D3(BJ)": -9.7, "r²SCAN-D4": -20.6, "LC-ωPBE-D3(BJ)": -18.1, "CCSD(T)": -17.3, "ωB97M-V in C-PCM": -26.0}, "energy_without_thermal_terms_by_ωB97M-V_kJ_per_mol": -4.1}, "other_saddles_or_held_points": {"about": "These are the structures' own B3LYP-D4 energies, with no thermal terms, above the reactants' complex. None is on the paths above.", "list": [{"between": ["the reactants' complex", "an adduct"], "is_a_saddle": true, "energy_kJ_per_mol": 116.3, "changing_bonds_ang": ["Ge–O 1.99", "O–H 1.30", "O–H 1.05", "O–H 1.13", "O–H 1.46"]}, {"between": ["the products' complex", "an intermediate with the bond broken and a new group on the centre"], "is_a_saddle": true, "energy_kJ_per_mol": 174.1, "changing_bonds_ang": ["Ge–H 1.99", "O–H 1.13"]}, {"between": ["the reactants' complex", "an intermediate with the bond broken and a new group on the centre"], "is_a_saddle": true, "energy_kJ_per_mol": 195.2, "changing_bonds_ang": ["Ge–Ge 3.44", "O–H 1.46", "O–H 1.05"]}]}, "starts_in_the_search": 8501, "series": ["Ge–GeH₃, with H or OH on the centre, in which what changes is the number of OH groups on the centre", "GeH(OH)₂–GeH₃ with each etchant"], "structures_ang": {"the separate cluster": ["O -1.047 -1.792 -0.688", "Ge -0.960 -0.060 -0.128", "O -1.459 -0.061 1.626", "Ge 1.295 0.834 -0.391", "H -0.234 -2.281 -0.481", "H -2.161 0.590 -0.828", "H -0.713 -0.266 2.212", "H 1.329 2.286 0.114", "H 2.259 -0.032 0.440", "H 1.692 0.783 -1.876"], "the reactants' complex": ["O -0.236 0.503 -1.579", "Ge -1.861 0.022 -0.831", "O -1.879 -1.803 -0.889", "Ge -1.707 0.629 1.518", "O 2.545 0.781 1.100", "O 0.979 2.608 -0.149", "O 0.347 -2.840 0.269", "O 1.739 -0.904 -0.638", "H -0.270 0.598 -2.546", "H -2.933 0.535 -1.804", "H -2.094 -2.153 -1.769", "H -2.944 0.077 2.241", "H -1.657 2.161 1.620", "H -0.421 0.002 2.075", "H 3.481 1.020 1.009", "H 2.124 -0.292 0.099", "H 2.032 1.551 0.735", "H 0.291 2.989 0.418", "H 0.506 1.952 -0.709", "H -0.523 -2.553 -0.113", "H 0.226 -2.826 1.231", "H 1.009 -0.357 -1.086", "H 1.246 -1.701 -0.203"], "saddle 1": ["O -1.258 -1.071 -0.691", "Ge -0.998 -0.559 1.036", "O 0.688 0.001 1.293", "Ge 0.833 -3.394 0.639", "O 1.336 1.651 -0.733", "O -0.093 0.338 -2.418", "O -1.767 1.089 1.017", "O -0.678 3.071 -0.043", "H -0.624 -0.257 -1.729", "H -1.654 -1.416 2.103", "H 1.290 -0.765 1.381", "H 0.777 -4.591 1.687", "H 1.817 -4.112 -0.388", "H 2.003 -2.593 1.401", "H 1.301 1.030 0.044", "H -0.853 -1.971 -0.739", "H 2.257 1.927 -0.864", "H 0.547 0.906 -1.855", "H -0.723 0.938 -2.857", "H -1.183 2.272 0.424", "H -2.738 1.082 1.008", "H 0.213 2.669 -0.344", "H -0.493 3.756 0.626"], "intermediate 1": ["O -2.254 0.288 2.660", "Ge -2.173 0.617 0.912", "O -0.624 1.448 0.536", "Ge 1.944 -0.024 1.904", "O 0.315 -1.937 -0.562", "O 1.048 -0.450 -2.590", "O -1.923 -1.015 0.183", "O 0.010 1.821 -1.824", "H -2.665 1.014 3.158", "H -3.344 1.382 0.317", "H 0.188 1.046 1.015", "H 2.061 -0.545 3.404", "H 2.016 -1.517 1.280", "H 3.502 0.239 1.701", "H 0.970 -1.751 0.171", "H -0.603 -1.574 -0.251", "H 0.610 -1.392 -1.365", "H 2.016 -0.426 -2.693", "H 0.702 -0.763 -3.445", "H -0.262 1.676 -0.792", "H -2.644 -1.651 0.326", "H 0.449 0.971 -2.162", "H 0.663 2.542 -1.882"], "saddle 2": ["O -0.971 -0.308 1.463", "Ge 0.290 0.515 2.468", "O 1.555 -0.681 2.813", "Ge 0.195 -2.559 -0.469", "O -2.253 0.965 -0.141", "O -0.668 0.402 -2.212", "O 0.900 1.759 1.301", "O 1.465 1.283 -1.115", "H -0.589 -1.109 0.893", "H -0.252 1.128 3.744", "H 1.799 -1.204 2.029", "H -0.180 -4.098 -0.592", "H -0.152 -2.207 -1.999", "H 1.757 -2.731 -0.714", "H -1.649 0.351 0.681", "H -1.779 0.791 -1.004", "H -3.151 0.603 -0.229", "H -0.847 0.684 -3.125", "H -0.559 -0.577 -2.235", "H 1.237 1.486 -0.120", "H 1.475 2.436 1.698", "H 1.766 2.108 -1.537", "H 0.613 0.963 -1.600"], "the products' complex": ["O -1.447 0.286 2.354", "Ge -0.853 -0.985 1.245", "O 0.897 -0.560 1.298", "Ge 1.151 -2.353 -2.145", "O -0.124 1.432 -1.714", "O -0.470 2.832 2.030", "O -1.500 -0.527 -0.369", "O 1.234 1.873 0.394", "H -2.392 0.202 2.565", "H -1.160 -2.424 1.630", "H 1.454 -1.219 0.848", "H -0.282 -2.286 -2.703", "H 1.770 -0.945 -2.151", "H 2.002 -3.298 -3.013", "H -0.663 0.700 -1.321", "H 1.246 0.929 0.758", "H 0.427 1.003 -2.389", "H -1.130 3.413 1.621", "H -0.935 1.974 2.194", "H 1.106 -2.885 -0.701", "H -1.651 -1.298 -0.943", "H 0.740 1.772 -0.511", "H 0.578 2.364 1.024"], "saddle 3": ["O -0.385 -1.378 0.311", "Ge -0.797 -0.046 -0.857", "O -1.079 1.339 0.400", "Ge 1.125 0.680 -2.173", "O 1.070 1.949 1.581", "O -0.020 -2.813 -2.016", "O -2.989 0.920 2.076", "O 1.834 -0.624 1.754", "H 0.885 -2.999 -2.312", "H -2.213 -0.266 -1.404", "H -1.822 1.184 1.086", "H 1.309 2.188 -1.948", "H 0.849 0.374 -3.652", "H 2.339 -0.108 -1.663", "H -0.211 1.642 0.894", "H 1.654 2.451 0.991", "H 1.478 1.043 1.662", "H -0.531 -3.595 -2.275", "H -0.187 -2.163 -0.245", "H -2.720 0.324 2.794", "H -3.289 1.730 2.521", "H 2.625 -0.853 1.243", "H 1.075 -0.979 1.228"], "intermediate 2": ["O 1.792 -1.346 0.262", "Ge 0.024 -0.645 -0.747", "O -0.877 -0.621 0.845", "Ge -0.206 -2.652 -2.104", "O 2.338 0.599 1.957", "O -1.620 2.709 -0.369", "O -1.610 0.384 -1.578", "O -0.190 1.799 1.842", "H 2.068 -0.649 0.938", "H 0.824 0.632 -0.994", "H -0.577 -1.337 1.429", "H 0.689 -2.497 -3.343", "H 0.244 -3.845 -1.249", "H -1.682 -2.781 -2.507", "H 1.513 1.139 1.958", "H 1.709 -2.187 0.742", "H 3.036 1.194 1.642", "H -1.129 3.382 -0.866", "H -1.078 2.530 0.437", "H -2.475 -0.045 -1.469", "H -1.678 1.304 -1.156", "H -0.573 2.037 2.701", "H -0.541 0.896 1.629"], "saddle 4": ["O 1.492 -0.509 0.680", "Ge 0.088 0.362 1.421", "O -0.978 -1.088 1.597", "Ge 2.165 2.830 0.535", "O 1.093 -2.236 -1.102", "O -1.439 -2.225 -0.750", "O -0.851 1.302 0.178", "O -1.896 0.083 -1.753", "H 2.146 0.192 0.457", "H 0.264 1.059 2.758", "H -1.720 -0.935 2.204", "H 3.280 3.328 -0.486", "H 0.956 3.616 -0.176", "H 2.429 3.940 1.645", "H 1.528 -3.075 -0.860", "H 1.316 -1.521 -0.366", "H 0.077 -2.372 -1.044", "H -2.023 -2.998 -0.811", "H -1.406 -1.929 0.206", "H -1.477 0.642 -0.967", "H -0.382 2.120 -0.084", "H -1.823 -0.896 -1.455", "H -2.841 0.311 -1.826"]}, "run_times": ["search by a learned potential (OrbMol-v2) plus a model of solvation, 2 runs (13 to 23 atoms): 310 to 1,203 s each on 16 vCPUs (AMD EPYC, Intel Xeon).", "convergence of saddles, with the descents to their ends, by B3LYP-D4 in C-PCM water, in PySCF, 11 runs (23 atoms): 128 to 2,556 s each on 8 vCPUs (AMD EPYC, Intel Xeon).", "relaxation of the lowest candidates by B3LYP-D4 in C-PCM water, in PySCF, 7 runs (23 atoms): 98 to 1,347 s each on 8 vCPUs (AMD EPYC, Intel Xeon).", "vibrations by B3LYP-D4 in C-PCM water, in PySCF, 8 runs (23 atoms): 485 to 739 s each on 16 vCPUs (AMD EPYC, Intel Xeon).", "def2-TZVPD single points in PySCF, in four functionals in SMD water, and in ωB97M-V also in C-PCM and a vacuum, 18 runs (3 to 23 atoms): 18 to 714 s each on 4 vCPUs (AMD EPYC, Intel Xeon).", "search by a learned potential (OrbMol-v2) plus a model of solvation, 4 runs (3 to 10 atoms): 10 to 240 s each on 4 vCPUs (AMD EPYC).", "relaxation of the lowest candidates by B3LYP-D4 in C-PCM water, in PySCF, 5 runs (3 to 13 atoms): 17 to 159 s each on 4 vCPUs (AMD EPYC).", "vibrations by B3LYP-D4 in C-PCM water, in PySCF, 5 runs (3 to 13 atoms): 7 to 172 s each on 4 vCPUs (AMD EPYC, Intel Xeon)."]}